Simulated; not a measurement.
{"material": "amorphous Hf₈₅Mg₁₀Al₅ oxide", "family": "amorphous high-κ oxides", "design": {"base": "Hf", "second": "Al", "second_percent": 5, "third": "Mg", "third_percent": 10, "fourth": null, "fourth_percent": 0, "nitrogen": 0}, "nominal_atomic_percent": {"Al": 1.74, "Hf": 29.57, "Mg": 3.48, "O": 65.22}, "method": "One cell of this glass, which learned potentials quenched from the melt and DFT then relaxed. One cell's values scatter about the glass's. Springs kept the hot anions from pairing. So fast a quench leaves more disorder than a real glass has, and the composition may really crystallise or unmix. VASP then calculated the cells in r²SCAN+rVV10 at one k-point, without spin. A cell counts as relaxed if no force is over 0.15 eV/Å. A learned potential proposes how the ions follow a strain or a field, and directions in which it slides are pinned. That can leave one cell's modulus a fifth too high. The moduli are Voigt's averages, an upper bound. Neighbours are counted within 1.32 times the cation's usual distance to its three nearest anions, and their means are over the cations. The mean bond length averages each kind of bond's median. The formation energy is from the elements' crystals and molecules, whose runs had their own cutoff and k-meshes, with no correction. The electrons' responses are plain r²SCAN's. The spectrum is of independent electrons on a finer mesh, with the empty bands raised by HSE06's shift. Tauc's line is fitted where α is 30,000 to 200,000 per cm, and no gap is given where it ends well below the cells' lowest transitions. The index is at 633 nm, from ε∞ in a finite field, with that spectrum's dispersion.", "check_against_measurements": {"summary": "Against measurements on dense films and bulk glasses of oxides and oxynitrides, this method's mean error, and its root-mean-square error in a change, were: density 1% low and 5% (45 cases); Young's modulus 18% low and 21% (29 cases); index 1% high and 3% (34 cases); dielectric constant κ 3% low and 37% (76 cases); Tauc gap 13% low and 23% (31 cases, and 1 with no value). Over amorphous materials of all sorts, they were 1% high and 2% for 50 bond lengths, and 1% high and 13% for 53 coordination numbers. No formation energy or thermal conductivity was compared.", "properties": {"density": {"bar": "met", "least_change_taken_as_resolved": "12%"}, "Young's modulus": {"bar": "missed, with an error in a change of 21% (23% among films), against a bar of 11% and 64% for predicting no change", "least_change_taken_as_resolved": "26%"}, "refractive index": {"bar": "missed, with an error in a change of 4.1% among films, against a bar of 3.5% and 19% for predicting no change", "least_change_taken_as_resolved": "7%"}, "dielectric constant κ": {"bar": "missed, with an error in a change of 37% (45% among films), against a bar of 15% and 90% for predicting no change", "least_change_taken_as_resolved": "57%"}, "Tauc gap": {"bar": "missed, with an error in a change of 23%, against a bar of 9% and 39% for predicting no change", "least_change_taken_as_resolved": "26%"}, "mean bond length": {"bar": "missed, with an error in a change of 2.7% among films, against a bar of 2% and 22% for predicting no change", "least_change_taken_as_resolved": "4%"}, "mean coordination number": {"bar": "missed, with an error in a change of 13% (15% among films), against a bar of 10% and 69% for predicting no change", "least_change_taken_as_resolved": "17%"}}}, "atoms_in_the_cell": {"Al": 2, "Hf": 30, "Mg": 3, "O": 66}, "density_g_per_cm3": 8.839, "youngs_modulus_gpa": 158.483, "mean_coordination": 6.286, "mean_bond_length_angstrom": 2.093, "formation_energy_ev_per_atom": -3.647, "static_dielectric_constant": 18.436, "refractive_index": 2.053, "tauc_gap_ev": 5.408, "bulk_modulus_gpa": 134.45, "shear_modulus_gpa": 60.789, "electronic_dielectric_constant": 4.095, "hse06_gap_between_levels_at_gamma_ev": 5.174, "failures": [], "structure_from_the_learned_potential": {"cubic_cell_side_angstrom": 10.748, "positions_angstrom": {"Al": [[6.827, 0.228, 2.518], [9.102, 8.89, 1.671]], "Hf": [[3.93, 1.337, 2.62], [10.491, 4.042, 5.052], [4.113, 4.055, 5.095], [6.698, 10.237, 10.55], [3.079, 7.298, 3.277], [7.676, 10.06, 7.139], [10.473, 7.15, 3.581], [2.357, 3.397, 7.715], [10.557, 9.901, 9.866], [8.926, 5.278, 1.173], [7.351, 4.559, 8.347], [10.659, 7.344, 7.203], [5.425, 1.958, 8.205], [5.592, 7.591, 5.365], [4.228, 4.293, 10.439], [6.274, 7.157, 1.479], [8.26, 7.586, 9.074], [1.811, 1.676, 10.252], [3.024, 6.412, 7.11], [10.468, 4.551, 8.972], [9.828, 0.163, 4.346], [7.497, 4.903, 4.081], [1.441, 7.031, 0.296], [10.391, 1.521, 7.158], [8.654, 2.147, 10.495], [3.223, 9.458, 8.162], [3.707, 9.655, 0.294], [2.348, 4.205, 2.264], [6.965, 1.868, 5.232], [2.194, 9.73, 5.273]], "Mg": [[10.711, 2.37, 2.243], [1.415, 9.958, 2.284], [5.008, 7.134, 9.374]], "O": [[6.72, 3.168, 7.067], [1.877, 10.257, 9.67], [9.345, 2.719, 8.544], [2.94, 7.927, 9.816], [0.232, 8.915, 1.0], [5.63, 1.02, 3.659], [9.142, 5.838, 8.014], [5.461, 8.498, 0.121], [1.365, 3.584, 9.525], [9.565, 9.037, 3.502], [6.676, 9.15, 5.72], [8.523, 3.484, 5.131], [5.216, 0.04, 1.314], [5.18, 5.964, 0.28], [9.263, 7.158, 1.961], [5.932, 3.63, 9.461], [4.063, 2.769, 6.738], [1.458, 1.531, 8.024], [5.995, 3.569, 4.441], [9.627, 10.642, 8.268], [10.474, 1.155, 10.565], [2.804, 8.379, 1.584], [4.426, 7.903, 7.603], [0.289, 3.663, 7.045], [7.222, 6.482, 5.084], [6.964, 9.116, 8.79], [6.646, 6.389, 8.452], [1.493, 2.748, 1.163], [3.527, 5.373, 3.52], [8.035, 0.861, 3.696], [10.673, 6.297, 5.443], [1.272, 6.359, 2.396], [8.468, 4.281, 10.077], [2.393, 4.718, 6.057], [7.803, 6.776, 0.102], [1.357, 8.41, 3.85], [7.285, 9.244, 1.959], [10.629, 5.682, 0.002], [2.629, 5.396, 0.542], [7.068, 5.357, 2.17], [3.601, 5.128, 8.56], [0.76, 3.793, 3.408], [3.211, 2.813, 3.754], [3.481, 7.963, 5.139], [0.362, 10.3, 5.834], [8.619, 0.82, 6.115], [9.436, 5.233, 3.434], [3.618, 2.423, 9.345], [3.342, 10.566, 6.613], [8.887, 8.328, 7.144], [1.106, 5.938, 8.113], [10.677, 2.0, 5.164], [7.05, 1.114, 9.308], [2.847, 10.658, 3.626], [4.07, 3.164, 1.351], [6.119, 0.737, 6.72], [5.207, 7.529, 3.232], [4.6, 10.47, 9.326], [1.766, 8.255, 7.054], [2.682, 0.479, 1.082], [4.733, 5.796, 6.03], [8.681, 9.382, 10.646], [10.479, 7.955, 9.23], [0.087, 0.556, 2.747], [9.197, 3.219, 1.404], [7.612, 0.932, 1.021]]}}, "structure_relaxed_by_dft": {"cubic_cell_side_angstrom": 10.709, "positions_angstrom": {"Al": [[6.778, 0.267, 2.487], [9.082, 8.879, 1.67]], "Hf": [[3.902, 1.347, 2.598], [10.46, 4.063, 5.048], [4.095, 4.04, 5.07], [6.668, 10.172, 10.5], [3.099, 7.292, 3.272], [7.626, 10.098, 7.252], [10.454, 7.12, 3.554], [2.345, 3.373, 7.683], [10.512, 9.854, 9.83], [8.9, 5.262, 1.177], [7.374, 4.415, 8.268], [10.625, 7.346, 7.168], [5.352, 1.872, 8.16], [5.578, 7.589, 5.4], [4.261, 4.268, 10.386], [6.272, 7.146, 1.491], [8.21, 7.455, 8.986], [1.785, 1.67, 10.225], [3.019, 6.378, 7.09], [10.441, 4.564, 8.954], [9.754, 0.15, 4.331], [7.465, 4.888, 4.084], [1.457, 7.009, 0.275], [10.331, 1.538, 7.105], [8.622, 2.156, 10.456], [3.216, 9.423, 8.133], [3.688, 9.631, 0.296], [2.344, 4.219, 2.239], [6.916, 1.848, 5.208], [2.182, 9.714, 5.256]], "Mg": [[10.682, 2.377, 2.302], [1.413, 9.924, 2.285], [5.046, 7.124, 9.339]], "O": [[6.636, 3.09, 7.001], [1.881, 10.213, 9.641], [9.198, 2.776, 8.456], [2.954, 7.895, 9.751], [0.242, 8.881, 1.003], [5.597, 1.022, 3.649], [9.125, 5.802, 7.93], [5.422, 8.468, 0.15], [1.344, 3.563, 9.496], [9.523, 8.992, 3.509], [6.686, 9.105, 5.803], [8.491, 3.506, 5.172], [5.177, 0.042, 1.315], [5.202, 5.933, 0.268], [9.23, 7.142, 1.955], [5.974, 3.488, 9.436], [4.022, 2.73, 6.698], [1.422, 1.512, 8.005], [5.965, 3.558, 4.413], [9.585, 10.637, 8.247], [10.427, 1.175, 10.495], [2.798, 8.351, 1.567], [4.441, 7.87, 7.564], [0.285, 3.642, 7.031], [7.187, 6.446, 5.119], [6.901, 8.964, 8.802], [6.629, 6.245, 8.426], [1.477, 2.747, 1.177], [3.532, 5.365, 3.507], [8.008, 0.911, 3.638], [10.672, 6.285, 5.424], [1.292, 6.341, 2.37], [8.454, 4.299, 10.061], [2.365, 4.704, 6.034], [7.787, 6.8, 0.111], [1.356, 8.394, 3.835], [7.263, 9.246, 1.95], [10.603, 5.666, 0.021], [2.65, 5.378, 0.501], [7.05, 5.349, 2.169], [3.596, 5.06, 8.52], [0.773, 3.834, 3.408], [3.18, 2.816, 3.729], [3.468, 7.951, 5.137], [0.349, 10.289, 5.824], [8.567, 0.808, 6.081], [9.401, 5.223, 3.439], [3.589, 2.4, 9.308], [3.332, 10.553, 6.597], [8.879, 8.348, 7.162], [1.114, 5.929, 8.103], [10.618, 2.01, 5.11], [7.082, 0.946, 9.111], [2.837, 10.626, 3.611], [4.065, 3.142, 1.332], [6.045, 0.693, 6.651], [5.203, 7.533, 3.243], [4.61, 10.455, 9.283], [1.771, 8.244, 7.027], [2.652, 0.486, 1.084], [4.709, 5.767, 6.013], [8.67, 9.428, 10.637], [10.467, 7.908, 9.211], [0.056, 0.53, 2.721], [9.177, 3.199, 1.406], [7.497, 1.005, 0.966]]}}, "run_times": ["melt and quench on the learned potential PET-MAD-S 1.6 (with VASP's single points, to correct its pressure), 6 runs (98 to 101 atoms): 2,801 to 7,864 s each on 4 vCPUs (AMD EPYC, Intel Xeon).", "r²SCAN+rVV10 relaxation in VASP, 6 runs (98 to 101 atoms): 353 to 877 s each on 16 vCPUs (AMD EPYC, Intel Xeon).", "r²SCAN response to a field in VASP, 4 runs (98 to 101 atoms): 1,023 to 2,465 s each on 16 vCPUs (AMD EPYC, Intel Xeon).", "r²SCAN+rVV10 force constants in VASP, 4 runs (98 to 101 atoms): 613 to 880 s each on 16 vCPUs (AMD EPYC, Intel Xeon).", "r²SCAN+rVV10 elastic constants in VASP, 6 runs (98 to 101 atoms): 1,000 to 1,740 s each on 16 vCPUs (AMD EPYC, Intel Xeon).", "HSE06 levels in VASP, 4 runs (98 to 101 atoms): 261 to 332 s each on 16 vCPUs (AMD EPYC, Intel Xeon).", "r²SCAN optical spectrum in VASP, 4 runs (98 to 101 atoms): 524 to 811 s each on 16 vCPUs (AMD EPYC, Intel Xeon)."]}